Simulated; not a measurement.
{"material": "amorphous Ti₅₆Ta₄₄ oxide", "nominal_atomic_percent": {"O": 68.94, "Ta": 13.66, "Ti": 17.39}, "how_its_cells_were_made": "The learned potential PET-MAD-S 1.6 cooled 6 melts of about 102 atoms (starting temperature 3900 to 4200 K) at 85 to 93 K/ps, with its pressure corrected to DFT's, to 45% of their starting temperature, and then to 300 K in a few ps. VASP, in r²SCAN+rVV10 without spin, then relaxed each glass's atoms and volume at 0 K. Springs kept the hot anions from pairing. So fast a quench leaves more disorder than a real glass has, and the composition may really crystallise or unmix.", "cell": "Number 2 of 6. One cell's values scatter about the glass's.", "atoms_in_the_cell": {"O": 71, "Ta": 14, "Ti": 18}, "structure": {"method": "A learned potential's quench, last relaxed in r²SCAN+rVV10 by our DFT code.", "cubic_cell_side_angstrom": 10.74, "positions_angstrom": {"O": [[0.2, 7.52, 3.62], [9.21, 6.94, 5.63], [5.07, 8.88, 2.29], [3.96, 6.79, 3.54], [4.2, 4.7, 8.87], [6.22, 5.08, 4.32], [0.81, 4.92, 2.17], [2.52, 1.81, 3.35], [2.41, 7.87, 2.07], [2.31, 8.66, 5.14], [2.86, 4.39, 0.24], [6.72, 6.48, 6.53], [1.13, 6.24, 5.82], [9.96, 2.8, 3.13], [8.34, 4.18, 5.18], [8.0, 2.22, 0.99], [4.66, 2.94, 4.59], [7.41, 9.88, 5.53], [1.15, 5.7, 9.12], [8.7, 5.9, 2.96], [3.9, 5.24, 5.78], [4.16, 6.91, 0.49], [4.24, 1.49, 6.92], [6.19, 4.75, 0.12], [0.87, 8.31, 7.45], [4.09, 10.6, 4.41], [7.77, 7.15, 10.2], [2.51, 4.41, 3.86], [8.66, 8.53, 1.66], [6.73, 6.99, 1.63], [10.1, 0.79, 10.29], [1.37, 2.21, 1.27], [2.96, 10.08, 2.16], [10.2, 4.34, 6.94], [3.6, 6.99, 7.51], [1.4, 0.96, 8.29], [9.83, 0.2, 1.99], [7.06, 2.51, 3.4], [5.16, 0.43, 8.95], [10.56, 6.96, 0.8], [2.85, 9.9, 7.66], [5.24, 8.88, 10.27], [7.64, 8.59, 7.83], [10.03, 10.56, 7.84], [3.06, 10.63, 10.53], [10.32, 8.91, 10.03], [9.64, 1.92, 6.85], [0.77, 3.33, 4.96], [3.26, 2.39, 9.48], [4.34, 1.99, 1.12], [9.1, 1.16, 4.66], [10.29, 9.65, 5.66], [7.01, 1.8, 6.05], [7.38, 0.45, 7.94], [7.62, 10.16, 10.42], [5.86, 3.79, 6.97], [0.54, 3.24, 9.25], [4.66, 4.37, 2.02], [7.33, 10.54, 2.73], [1.8, 0.72, 5.7], [8.95, 2.82, 9.1], [7.96, 4.89, 8.62], [6.15, 2.7, 9.45], [9.71, 6.64, 8.56], [4.84, 8.36, 5.18], [8.92, 4.84, 0.32], [5.32, 9.1, 7.37], [2.19, 8.18, 10.1], [7.11, 7.76, 4.17], [5.88, 6.61, 8.8], [2.29, 3.84, 7.26]], "Ta": [[3.54, 8.79, 0.58], [8.43, 1.35, 2.75], [0.64, 7.6, 9.14], [4.36, 5.0, 3.72], [3.56, 8.75, 3.64], [4.98, 5.51, 7.39], [2.25, 4.07, 9.16], [9.32, 10.01, 0.42], [8.67, 6.54, 1.16], [5.93, 1.9, 7.67], [1.06, 3.2, 2.88], [7.7, 3.46, 10.36], [6.43, 9.71, 8.95], [8.79, 0.16, 6.32]], "Ti": [[3.22, 0.68, 8.85], [2.84, 1.14, 1.54], [5.82, 6.62, 10.71], [9.75, 3.0, 5.36], [6.91, 8.7, 2.61], [1.97, 4.71, 5.72], [9.95, 4.63, 8.59], [6.46, 3.2, 4.92], [4.5, 3.65, 0.3], [1.08, 10.35, 6.91], [3.6, 8.51, 6.67], [0.95, 6.74, 2.21], [3.44, 1.35, 5.01], [7.95, 5.98, 4.62], [7.82, 6.69, 8.34], [10.37, 1.55, 8.74], [6.55, 8.39, 6.03], [0.08, 7.75, 5.44]]}}, "density": {"method": "The volume that VASP's r²SCAN+rVV10 gave after the learned potential's quench.", "known_error": "It was 4% from the measured density (root mean square) in 45 oxide glasses and dense films.", "g_per_cm3": 6.07}, "thermal_conductivity": {"method": "Calculated by the harmonic theory of Allen and Feldman, in r²SCAN+rVV10 without spin, by our plane-wave PAW DFT code. That relaxed the cell's atoms again at its volume, to 0.003 eV/Å, and found its force constants by perturbation theory, at 500 eV and Γ. They were interpolated to 4×4×4 wavevectors, with the long-ranged forces of the Born charges. A mode's diffusivity sums its couplings to the others by the heat flux, and we gave that sum's delta function a Gaussian's standard deviation of 1.1 meV, which is four spacings of the lower half of the modes. The modes have Bose–Einstein statistics, and the structure is frozen at every temperature. Anharmonicity, the long free paths of sound waves, any electrons' heat and a film's interfaces are left out.", "known_error": "It usually reads low, and it failed its check on films. For about 55 bulk oxide glasses at room temperature, it gave a median 0.8 of the measured value, and 0.65 to 1.1 for eight in ten. About a quarter of those were measured as diffusivities, which we multiplied by our own heat capacities. For 19 oxide and nitride films the median was 0.8 too, but that range was 0.5 to 1.6, and it predicted the changes between one laboratory's films no better than assuming none. In–Zn and In–Ga–Zn oxides read 0.45 to 0.75, and no oxide of Hf or Zr could be checked. Other temperatures are nearly unchecked, and the cold values can be much lower still, as Si₃N₄'s was at 100 K.", "at_300_k_w_per_m_k": 0.932, "along_x_y_and_z_at_300_k_w_per_m_k": [0.918, 0.986, 0.892], "by_temperature_w_per_m_k": {"100 K": 0.413, "150 K": 0.608, "200 K": 0.752, "250 K": 0.856, "300 K": 0.932, "400 K": 1.03, "500 K": 1.08, "600 K": 1.12}}, "dielectric_response": {"method": "Perturbation theory in r²SCAN+rVV10 by our DFT code, on a shifted 2×2×2 mesh, with the ions' part from the harmonic modes at Γ. One soft mode can dominate that part in a cell.", "known_error": "These weren't themselves checked against measurements. In 356 oxide cells both constants were a median 2% above those of a method in VASP, whose static constant erred by about 25% against measured oxides. That one was 1.6 to 1.8 times too high for five of nine films with much La or Zr, and only 0.4 to 0.6 of the four highest measured constants, those of Nb₂O₅, SrTa₂O₆, LaLuO₃ and a bismuth borate.", "electronic_dielectric_constant": 5.2, "static_dielectric_constant": 27.2, "mean_born_charges_e": {"O": -2.66, "Ta": 6.87, "Ti": 5.15}}, "run_times": ["r²SCAN+rVV10 relaxation, perturbation theory with a field and Allen–Feldman sums in our DFT code (103 atoms): 554 s on 16 vCPUs (AMD EPYC)."]}